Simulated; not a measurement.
{"formula": "Ag2Al", "space_group": "Pnma", "property": "electric field gradients and quadrupole couplings", "method": {"name": "r²SCAN", "program": "dft", "known_error": "In our tests on 74 crystals, 83 quadrupole couplings of various elements lay typically 10% from the measured ones, and within 25% four times in five, though small ones can be far off."}, "notes": ["The gradients are for atoms at rest. Vzz is the tensor's principal value of largest size. A coupling is the size of eQVzz/h, for the isotope's tabulated quadrupole moment Q (Stone, IAEA, INDC(NDS)-0833, 2021). A site's number counts its element's sites in the structure's order."], "caution": "Some of these results are doubtful; see the notes after them.", "structure": {"cell": {"a": 5.671, "b": 4.103, "c": 8.483}, "sites": [["Ag", "4c", 0.1079, 0.25, 0.2382], ["Ag", "4c", 0.1363, 0.25, 0.5786], ["Al", "4c", 0.1361, 0.25, 0.9136]], "relaxed_in": "r²SCAN", "starting_structure": "a calculated one from the Alexandria database"}, "values": {"sites": {"Ag1": {"Vzz_1e21_V_per_m2": -1.27, "asymmetry": 0.55}, "Ag2": {"Vzz_1e21_V_per_m2": 1.87, "asymmetry": 0.5}, "Al": {"Vzz_1e21_V_per_m2": 0.4, "asymmetry": 0.93, "Vzz_axis": "at 49° to its shortest bond (to Ag)", "isotope": "27Al", "quadrupole_coupling_size_MHz": 1.44, "highest_NQR_line_MHz": 0.384}}}, "ground_state": {"method": "r²SCAN", "program": "dft", "energy_above_hull_meV_per_atom": 20, "magnetic_order": "none"}, "notes_on_the_results": {"notes": ["At Al, a coarser mesh of k-points changes the gradient by 11%.", "By Löwdin's projections, Al's p orbital along the axis of Vzz holds 0.86 electrons, and the two across it 0.92 each on average. These counts move charge from anions to cations, so they compare only between sites with like neighbours, and to about 0.03 electron. In our tests an imbalance of under 0.2 electron followed the gradient poorly.", "At Ag1 and Ag2, a coarser mesh of k-points may change the gradient by up to a quarter, or by 0.04 × 10²¹ V/m² where it is small.", "Where the asymmetry is near 1, Vzz's sign and axis say little.", "The remaining notes are on the crystal's structure and ground state.", "Another structure of this formula, one built by analogy with a form of Ag₂Ga, in space group P-62m, lies 18 meV per atom below the crystal."]}, "run_times": {"this_property": ["r²SCAN single point with electric field gradients (12 atoms, 972 k-points): 14 s on 16 vCPUs (Intel Xeon).", "r²SCAN single point with electric field gradients (12 atoms, 432 k-points): 41 s on 4 vCPUs (Intel Xeon).", "r²SCAN single point (12 atoms, 480 k-points): 15 s on 16 vCPUs (Intel Xeon).", "Together these used 10 vCPU-minutes."]}}